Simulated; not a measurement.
{"formula": "CsMnInCl4", "space_group": "P2_1/m", "property": "Bader charges", "method": {"name": "r²SCAN+U+rVV10 (U = 1.7 eV on Mn), with Bader's analysis of the density", "program": "our DFT code", "known_error": "In our tests on over 100 crystals, our DFT code's and VASP's mean charges of an element differed by 0.01 e in the median, and by about 0.3 e at most, in perchlorates, where our DFT code's match a calculation with all the electrons."}, "notes": ["A Bader charge is not an oxidation state: in a salt it's usually smaller, and in an alloy it also counts how the atoms share the space.", "Our own script averages the atoms' charges, and gives any maximum of the density on a bond between two like atoms of a non-metal or metalloid to those atoms.", "The remaining notes are on the crystal's structure and ground state.", "In our tests on five chlorides and bromides, the gap in r²SCAN with a U was up to 1.5 eV too narrow.", "r²SCAN+U+rVV10 can choose the wrong magnetic order, or give one to a crystal that really has none."], "structure": {"cell": {"a": 6.304, "b": 7.202, "c": 9.584, "beta": 101.15}, "sites": [["Cs", "2e", 0.2404, 0.25, 0.0909], ["Mn", "2e", 0.3995, 0.25, 0.7034], ["In", "2e", 0.847, 0.25, 0.4793], ["Cl", "2e", 0.3755, 0.25, 0.4524], ["Cl", "2e", 0.7447, 0.25, 0.8452], ["Cl", "4f", 0.2269, 0.5168, 0.773]], "relaxed_in": "r²SCAN+U+rVV10 (U = 1.7 eV on Mn)", "starting_structure": "a calculated one from the Alexandria database"}, "values": {"mean_charges_e": {"Cs": 0.88, "Mn": 1.38, "In": 0.77, "Cl": -0.76}, "mean_basin_volumes_Å3": {"Cs": 38.0, "Mn": 13.3, "In": 30.3, "Cl": 33.0}}, "ground_state": {"method": "r²SCAN+U+rVV10", "program": "our DFT code", "energy_above_hull_meV_per_atom": 65, "magnetic_order": "antiferromagnetic"}, "run_times": {"this_property": ["Our DFT code, r²SCAN+U+rVV10 single point with Bader charges (14 atoms, 90 k-points, spin-polarised): 1.7 min on 16 vCPUs (Intel Xeon)."]}}